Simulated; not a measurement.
{"formula": "IrAs2", "space_group": "P2_1/c", "property": "the band gap in LAK, TASK, mTASK or HLE17, semilocal stand-ins for a hybrid", "method": {"name": "a meta-GGA made for gaps, starting from the crystal as relaxed in r²SCAN", "program": "VASP 6.6.1", "settings": {"functional": "HLE17"}, "run_in": "HLE17", "in_general": "Each meta-GGA is self-consistent on the ground state's structure and magnetic order, without spin–orbit coupling. Against measured gaps, our mean signed errors for s–p semiconductors and for insulators over 4.5 eV were: TASK +0.1 and −0.5 eV, mTASK +0.4 and +0.5, LAK −0.2 and −2.4, HLE17 −0.3 and −1.7, and r²SCAN −0.6 and −2.5. All were low for oxides with empty d shells, and TASK averaged −0.7 in oxides and fluorides. VASP gives the levels, and our own scripts find the band edges. Any check in GPAW calls Libxc through a wrapper of our own for LAK and HLE17, and makes some of its PAW files afresh.", "caveats": ["HLE17's authors scaled its exchange and correlation empirically, partly to match semiconductors' measured band gaps, and this crystal may have been among those used."]}, "values": {"band_gap_in_HLE17_in_eV": 0.58, "excess_of_the_least_direct_gap_over_the_band_gap_in_HLE17_in_eV": 0.04}, "structure": {"cell": {"a": 6.09, "b": 6.097, "c": 6.189, "beta": 112.89}, "sites": [["Ir", "4e", 0.2275, 0.0004, 0.2085], ["As", "4e", 0.1616, 0.1291, 0.8161], ["As", "4e", 0.3456, 0.6256, 0.1265]], "relaxed_in": "r²SCAN", "starting_structure": "a measured one from the Crystallography Open Database"}, "notes_on_the_results": {"notes": ["Band gap in HLE17, by VASP, on the structure that r²SCAN gave: 0.58 eV, indirect, from a point near k = (0.37, 0.48, −0.56) to the zone-boundary point k = (0.5, 0.5, −0.5). At their nearest, the two edges' k-points lie 0.18 Å⁻¹ apart. The least direct gap is 0.63 eV, at a point near k = (0.4, 0.48, −0.54). Here k is in the reciprocal axes of the conventional cell.", "Band gap in r²SCAN itself, by our DFT code in the ground state: 0.91 eV, indirect, from the zone-boundary point k = (0.5, 0, 0) to Γ."]}, "run_times": {"this_calculation": ["VASP, HLE17 ground state and band-edge search (12 atoms, 96 k-points): 15 min on 16 vCPUs (AMD EPYC)."]}}